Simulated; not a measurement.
{"formula": "Ta4AlC3", "space_group": "P6_3/mmc", "property": "electric field gradients and quadrupole couplings", "method": {"name": "r²SCAN", "program": "dft", "known_error": "In our tests on 74 crystals, 83 quadrupole couplings of various elements lay typically 10% from the measured ones, and within 25% four times in five, though small ones can be far off."}, "notes": ["The gradients are for atoms at rest. Vzz is the tensor's principal value of largest size. A coupling is the size of eQVzz/h, for the isotope's tabulated quadrupole moment Q (Stone, IAEA, INDC(NDS)-0833, 2021). A site's number counts its element's sites in the structure's order.", "Spin–orbit coupling is left out, which can move the gradients at and beside Ta. In our tests it moved some heavy elements' by next to nothing, and Bi's in Bi₂Se₃ by over half."], "caution": "The crystal's structure or ground state is in some doubt; see the notes after the results.", "structure": {"cell": {"a": 3.125, "c": 24.168}, "sites": [["Ta", "4e", 0, 0, 0.1574], ["Ta", "4f", "1/3", "2/3", 0.0553], ["Al", "2c", "1/3", "2/3", 0.25], ["C", "2a", 0, 0, 0], ["C", "4f", "1/3", "2/3", 0.6079]], "relaxed_in": "r²SCAN", "starting_structure": "a measured one from the Crystallography Open Database"}, "values": {"sites": {"Ta1": {"Vzz_1e21_V_per_m2": 10.0, "asymmetry": 0.0, "isotope": "181Ta", "quadrupole_coupling_size_MHz": 770, "highest_NQR_line_MHz": 165}, "Ta2": {"Vzz_1e21_V_per_m2": -1.59, "asymmetry": 0.0, "isotope": "181Ta", "quadrupole_coupling_size_MHz": 122, "highest_NQR_line_MHz": 26.1}, "Al": {"Vzz_1e21_V_per_m2": -4.29, "asymmetry": 0.0, "Vzz_axis": "along c", "isotope": "27Al", "quadrupole_coupling_size_MHz": 15.2, "highest_NQR_line_MHz": 4.56}, "C1": {"Vzz_1e21_V_per_m2": -0.3, "asymmetry": 0.0}, "C2": {"Vzz_1e21_V_per_m2": 0.19, "asymmetry": 0.0}}}, "ground_state": {"method": "r²SCAN", "program": "dft", "energy_above_hull_meV_per_atom": 4, "magnetic_order": "none"}, "notes_on_the_results": {"notes": ["By Löwdin's projections, Al's p orbital along the axis of Vzz holds 0.99 electrons, and the two across it 0.67 each on average. These counts move charge from anions to cations, so they compare only between sites with like neighbours, and to about 0.03 electron. They can explain a change of tens of percent in a gradient, but no smaller one.", "At Ta1, Ta2, C1 and C2, a coarser mesh of k-points may change the gradient by up to a quarter, or by 0.04 × 10²¹ V/m² where it is small.", "The remaining notes are on the crystal's structure and ground state.", "Learned potentials relaxed some other structures of this formula and put them higher, and DFT didn't calculate them, so one may still be lower."]}, "run_times": {"this_property": ["r²SCAN single point with electric field gradients (16 atoms, 1,200 k-points): 8 s on 16 vCPUs (Intel Xeon).", "r²SCAN single point with electric field gradients (16 atoms, 512 k-points): 19 s on 4 vCPUs (AMD EPYC).", "r²SCAN single point (16 atoms, 512 k-points): 17 s on 4 vCPUs (AMD EPYC).", "Together these used 4.5 vCPU-minutes."]}}